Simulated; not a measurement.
{"formula": "Cs2HfF6", "space_group": "P-3m1", "property": "relaxed structure and ground state", "method": {"name": "revPBE", "program": "dft", "in_general": "The crystal is relaxed with density functional theory in a plane-wave PAW code, using revPBE, a GGA functional, with spin. DFT starts from a learned potential's guess (PET-MAD or PET-OMat) where that lies near the starting structure, and from the starting structure too where the guess goes far. A few collinear magnetic orders are tried wherever a moment survives, and the relaxation keeps the starting symmetry unless such an order lowers it. All this is at 0 K, for perfectly ordered crystals, without zero-point energy, spin–orbit coupling, a Hubbard U or long-range dispersion forces."}, "structure": {"cell": {"a": 6.677, "c": 5.458}, "sites": [["Cs", "2d", "1/3", "2/3", 0.3044], ["Hf", "1a", 0, 0, 0], ["F", "6i", 0.1461, 0.8539, 0.7922]], "relaxed_in": "revPBE", "starting_structure": "a measured one from the Crystallography Open Database", "before_relaxation": {"space_group": "P-3m1", "cell": {"a": 6.39, "c": 5}, "sites": [["Cs", "2d", "1/3", "2/3", 0.308], ["Hf", "1a", 0, 0, 0], ["F", "6i", 0.16, 0.84, 0.802]]}}, "values": {"volume_Å3_per_atom": 23.42, "density_g_per_cm3": 4.4, "formation_energy_eV_per_atom": -3.351, "band_gap_eV": 7.02, "least_direct_gap_eV": 7.02, "magnetic_order": "none"}, "measured": ["Measured at an unlisted temperature: a = 6.390 Å and c = 5.000 Å (Bode and Teufer, Zeitschrift für anorganische und allgemeine Chemie 283, 18, 1956; COD 1534289). The relaxed volume is 19.2% larger. In the measured cell, the relaxed fractional coordinates put every atom within 0.17 Å of its measured place."], "notes_on_the_results": {"notes": ["Relaxed Cs₂HfF₆: space group P-3m1, 9 atoms in the primitive cell, 23.42 Å³ per atom, 4.40 g/cm³", "Neighbours: Cs has 12 F (6 at 3.39, 3 at 3.43 and 3 at 3.54 Å) [CsF₁₂ anticuboctahedron]. Hf has 6 F at 2.04 Å [HfF₆ octahedron]. F has 1 Hf at 2.04 Å and 4 Cs (2 at 3.39, 1 at 3.43 and 1 at 3.54 Å).", "DFT ends in this structure both from the starting structure and from a learned potential's guess.", "Formation energy: −3.351 eV per atom, from bcc Cs (space group Im-3m), hcp Hf (space group P6_3/mmc) and F₂ molecules.", "Magnetism: no moments survive from a start with parallel spins.", "Band gap (revPBE): 7.02 eV, direct, at Γ."]}, "run_times": {"this_calculation": ["revPBE single point, 3 runs (9 atoms): from 3 s (60 k-points, spin-polarised) to 3 s (243 k-points) on 4 vCPUs (AMD EPYC), summing to 9 s.", "revPBE relaxation, 4 runs (9 atoms): from 2 s (36 k-points, 2 steps) to 12 s (60 k-points, 10 steps) on 4 vCPUs (AMD EPYC), summing to 23 s.", "revPBE single point with band energies, 2 runs (9 atoms, 60 k-points): 2 s (bands at 10 k-points) and 5 s (bands at 49 k-points) on 4 vCPUs (AMD EPYC).", "Together these used 2.6 vCPU-minutes."]}}